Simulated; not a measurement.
{"formula": "Ag2ZnF8", "space_group": "P4/mcc", "property": "band gap under pressure", "method": {"name": "r²SCAN, from cells of slightly less and more volume with the shape and atoms relaxed, at 0 K", "program": "dft", "known_error": "In our tests of r²SCAN on nine mostly stiff crystals without moments, the gap's dE/d ln V was on average 1.0 eV from the measured one and its dE/dP 7 meV per GPa, though a soft crystal's error per GPa can be many times that."}, "notes": ["The remaining notes are on the crystal's structure and ground state.", "In our tests on oxides and fluorides of Cu or Ag that is beyond divalent, the gap in r²SCAN was typically 45 to 65% narrower than HSE06's, which may itself be too wide."], "caution": "Some of these results are doubtful; see the notes after them.", "values": {"gap_slope_with_pressure_meV_per_GPa": -14.7, "gap_slope_with_log_volume_eV": 0.57, "least_direct_gap_slope_with_log_volume_eV": 0.57, "hydrostatic_bulk_modulus_GPa": 38.9}, "structure": {"cell": {"a": 5.458, "c": 9.87}, "sites": [["Zn", "2a", 0, 0, 0.25], ["Ag", "4e", 0, 0.5, 0], ["F", "16n", 0.1559, 0.2953, 0.1341]], "relaxed_in": "r²SCAN", "starting_structure": "a guess, made by putting other elements into a known structure and scaling its cell"}, "ground_state": {"method": "r²SCAN", "program": "dft", "energy_above_hull_meV_per_atom": 28, "band_gap_eV": 1.52, "magnetic_order": "none"}, "notes_on_the_results": {"notes": ["With 2% less and more volume (steps of 0.02 in ln V), and the shape and atoms relaxed, the pressure changes by +0.82 and −0.74 GPa, which is a bulk modulus of 38.9 GPa. Each 1% of volume changes a by 0.47% and c by 0.06%.", "The r²SCAN gap changes by −13 meV when squeezed and by +10 meV when stretched, so dE/d ln V is 0.57 eV and dE/dP is −14.7 meV per GPa.", "The gap stays direct, so the least direct gap has nearly the same slope.", "A slope of under 1 eV in the volume is within the method's error, so even its sign is unsure.", "The remaining notes are on the crystal's structure and ground state.", "The crystal lies 28 meV per atom above another structure of this formula, one built by analogy with a form of ZnAu₂F₈, in space group P2_1/c."]}, "run_times": {"this_property": ["r²SCAN relaxation in a fixed cell, 5 runs (22 atoms, 128 k-points): from 7 s (2 steps) to 25 s (4 steps) on 16 vCPUs, summing to 71 s.", "r²SCAN single point with band energies, 3 runs (22 atoms, 36 k-points, bands at 15 k-points): 29 to 30 s each on 4 vCPUs (Intel Xeon), summing to 89 s.", "Together these used 25 vCPU-minutes."]}}